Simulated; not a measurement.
{"material": "YGe on Ga₂AsSb(001)", "family": "metallic compounds on III–V and II–VI semiconductors", "design": {"semiconductor": "Ga2AsSb", "face": "(001)", "contact": "YGe"}, "name": "YGe on Ga₂AsSb(001)", "semiconductor": "Ga2AsSb", "semiconductor_face": "(001)", "contact": "YGe", "contact_structure": "CrB type", "contact_space_group": "Cmcm", "spin": "none, so any magnetic order is left out", "terminating_element": null, "segregated_element": null, "method": "Periodic cells of alternating semiconductor and contact, each with two interfaces and its own orientation of the contact, which takes the strain. The learned potential PET-MAD chose each cell's endings and arrangement. Our DFT code then relaxed all but the semiconductor's middle in r²SCAN (PAW, 480 eV). A barrier joins r²SCAN's Fermi level to the bulk's HSE06 band edges through the electrostatic potential in that middle, with spin–orbit coupling in the valence edge. It and the interface energy are means of the cell's two interfaces. The interface energy is against the bulk semiconductor and the strained contact, whose strain energy is the learned potential's, at the chemical potentials given, which are in the middle of any range that is left free, and against the pure element for any added atoms. That with no reservoir has each cell at the potentials that favour it least, of those that the two crystals allow with the difference between the two mixed elements held as given. A relaxation has settled once its forces are under 0.12 eV/Å and the next step promises under 0.03 eV, or once they are under 0.35 eV/Å and two steps have gained under 0.03 eV.", "check_against_measurements": {"summary": "This method failed its comparison with measurements on such contacts. Against 47 published barriers of cleanly laid contacts on III–V crystals, nearly all pure metals and two on an antimony-covered face, it was 0.30 eV off (root mean square), and 0.19 eV too low on average. The difference between two contacts on one crystal was 0.22 eV off, which is worse than the 0.17 eV of predicting none, though the difference between two semiconductors under one metal did beat that. These compounds, the ordered alloys and interface energies are unchecked. So these values are this method's, and aren't known to be a real contact's.", "properties": {}}, "notes": ["arsenic's chemical potential is against its layers as r²SCAN relaxed them, which lie much further apart than in grey arsenic", "every interface is clean and at 0 K; the search lets the outer 3 to 4 Å of each crystal mix, which for a reactive metal can take up most or all of the contact, as that may be only 11 Å thick", "the search is short and can miss the lowest arrangement, and the barriers have no image lowering or band bending", "the k-mesh is shifted to leave out the zone's centre, so states at a band's very edge aren't sampled; a negative barrier means that the Fermi level lies in the band, and its size is rough", "VASP supplied the band edges' small steps from the k-mesh to the true extrema, and the spin–orbit shift", "the two mixed elements' chemical potentials differ as the energies of formation of GaAs and GaSb do, or as nearly as the contact allows", "Ga₂AsSb is an ordered crystal, which stands for the alloy with equal parts", "a parent compound's calculated gap is 0.2 to 0.4 eV too narrow, so this crystal's is probably narrower than the real alloy's"], "caution": "Some of these results are doubtful; see the notes after them.", "electron_barrier_eV": -0.15, "hole_barrier_eV": 0.56, "hse06_band_gap_eV": 0.41, "interface_energy_J_per_m2": -0.89, "interface_energy_with_no_reservoir_J_per_m2": 0.37, "values_are": "means over the cells", "cells_without_a_result": 0, "barrier_standard_error_eV": 0.1, "barrier_standard_error_is": "from the 0.14 eV by which such a contact's cells usually scatter", "chemical_potentials_against_the_elements_eV": {"Ga": -0.2, "As": -0.63, "Sb": -0.2, "Y": -1.0, "Ge": -1.0}, "cells": [{"contact_face": "(010)", "contact_strains_percent": [5.6, -2.6], "area_angstrom2": 87.2, "formula": "As25Ga40Ge20Sb20Y33", "electron_barrier_eV": -0.05, "hole_barrier_eV": 0.47, "interface_energy_J_per_m2": -0.95, "rough_electron_barriers_at_the_semiconductors_upper_and_lower_faces_from_the_field_in_its_middle_eV": [-0.12, 0.01], "depth_of_the_deepest_atom_whose_bonding_differs_from_the_bulks_angstrom": 4.2, "k_mesh": [4, 4, 1], "largest_force_eV_per_angstrom": 0.075, "relaxation_settled": true, "thickest_mixed_layer_angstrom": 2.9, "contact_atoms": 53, "contact_atoms_over_3.6_angstrom_from_the_semiconductors": 30, "structure_from_the_learned_potential": {"lattice_angstrom": [[4.176, 8.351, 0.0], [-8.351, 4.176, 0.0], [-3.011, 3.643, 39.719]], "species": ["Ge", "Ge", "Ge", "Ge", "Ge", "Y", "Y", "Y", "Y", "Y", "Y", "Y", "Y", "Y", "Y", "As", "As", "As", "As", "As", "Ga", "Ga", "Ga", "Ga", "Ga", "Y", "Sb", "Sb", "Sb", "Sb", "Sb", "Ga", "Ga", "Ga", "Ga", "Ga", "As", "As", "As", "As", "As", "Ga", "Ga", "Ga", "Ga", "Ga", "Sb", "Sb", "Sb", "Sb", "Sb", "Ga", "Ga", "Ga", "Ga", "Ga", "As", "As", "As", "As", "As", "Ga", "Ga", "Ga", "Ga", "Ga", "Sb", "Sb", "Sb", "Sb", "Sb", "Ga", "Ga", "Ga", "Ga", "Ga", "As", "As", "As", "As", "As", "Ga", "Ga", "Ga", "Ga", "Ga", "Sb", "Sb", "Sb", "Sb", "Y", "Sb", "Y", "Ga", "Ga", "Ga", "Ga", "Ga", "As", "As", "As", "As", "As", "Y", "Y", "Y", "Y", "Y", "Y", "Y", "Y", "Y", "Y", "Ge", "Ge", "Ge", "Ge", "Ge", "Ge", "Ge", "Ge", "Ge", "Ge", "Y", "Y", "Y", "Y", "Y", "Y", "Y", "Y", "Y", "Y", "Ge", "Ge", "Ge", "Ge", "Ge"], "cartesian_positions_angstrom": [[-4.098, 6.345, -17.407], [1.725, 5.517, -17.416], [-0.756, 8.849, -17.404], [-7.436, 3.84, -17.396], [-1.565, 3.028, -17.34], [-3.716, 9.238, -17.001], [-4.544, 3.388, -16.991], [-7.039, 6.729, -16.941], [-1.228, 5.924, -16.925], [2.128, 8.423, -16.932], [1.754, 5.531, -14.403], [-0.768, 8.896, -14.38], [-7.388, 3.774, -14.369], [-4.091, 6.336, -14.359], [-1.555, 3.004, -14.336], [-4.408, 3.436, -14.216], [-3.748, 9.242, -14.227], [-6.987, 6.705, -14.122], [2.184, 8.476, -14.071], [-1.196, 5.918, -14.045], [-5.663, 3.688, -11.941], [-2.374, 9.568, -11.974], [-1.847, 7.044, -11.824], [-6.385, 7.235, -11.72], [2.05, 5.51, -11.553], [2.108, 8.333, -11.244], [-4.148, 6.215, -10.573], [-0.152, 2.201, -10.419], [-4.049, 2.13, -10.369], [-4.129, 10.345, -10.149], [-0.064, 6.275, -10.06], [-4.069, 4.17, -8.733], [0.114, 0.131, -8.708], [-4.206, 8.185, -8.685], [-0.085, 8.474, -8.603], [-0.078, 4.074, -8.575], [-6.187, 4.204, -7.335], [2.067, 4.13, -7.301], [2.115, 8.382, -7.338], [-2.113, 4.201, -7.214], [-2.139, 8.341, -7.252], [-2.097, 10.463, -5.92], [-6.263, 6.255, -5.903], [2.092, 6.261, -5.938], [-2.09, 2.082, -5.897], [-2.083, 6.284, -5.872], [-4.176, 2.088, -4.326], [-4.176, 6.264, -4.326], [-4.176, 10.439, -4.326], [0.0, 2.088, -4.326], [0.0, 6.264, -4.326], [-4.176, 4.176, -2.748], [-4.176, 8.351, -2.748], [0.0, 0.0, -2.748], [0.0, 4.176, -2.748], [0.0, 8.351, -2.748], [-6.264, 4.176, -1.374], [2.088, 4.176, -1.374], [2.088, 8.351, -1.374], [-2.088, 4.176, -1.374], [-2.088, 8.351, -1.374], [-2.088, 10.439, 0.0], [-6.264, 6.264, 0.0], [2.088, 6.264, 0.0], [-2.088, 2.088, 0.0], [-2.088, 6.264, 0.0], [-4.176, 2.088, 1.579], [-4.176, 6.264, 1.579], [-4.176, 10.439, 1.579], [0.0, 2.088, 1.579], [0.0, 6.264, 1.579], [-4.176, 4.176, 3.158], [-4.176, 8.351, 3.158], [0.0, 0.0, 3.158], [0.0, 4.176, 3.158], [0.0, 8.351, 3.158], [-6.264, 4.176, 4.531], [2.088, 4.176, 4.531], [2.088, 8.351, 4.531], [-2.088, 4.176, 4.531], [-2.088, 8.351, 4.531], [-2.222, 10.46, 5.863], [-6.295, 6.285, 5.926], [2.052, 6.267, 5.928], [-2.013, 2.047, 5.874], [-2.085, 6.264, 5.903], [-4.22, 10.441, 7.614], [-4.179, 6.265, 7.591], [-4.203, 2.026, 7.4], [-0.012, 6.282, 7.709], [-2.084, 3.937, 8.914], [0.001, 2.033, 7.623], [-2.175, 8.473, 8.821], [-5.024, 8.201, 9.416], [0.848, 4.252, 9.342], [1.135, 8.461, 9.058], [-7.425, 4.125, 9.072], [-4.944, 4.091, 9.023], [-1.29, 9.102, 11.524], [-2.093, 3.318, 11.681], [-3.814, 12.507, 11.568], [1.246, 5.854, 11.756], [-4.584, 6.614, 11.731], [0.833, 2.918, 11.944], [1.664, 8.727, 11.937], [-1.639, 6.215, 12.069], [-4.207, 9.554, 11.958], [-5.013, 3.738, 11.901], [-1.294, 9.115, 14.455], [-2.158, 3.266, 14.504], [-3.804, 12.452, 14.451], [1.212, 5.77, 14.549], [-4.658, 6.616, 14.538], [1.668, 8.729, 14.943], [-1.689, 6.229, 14.981], [-4.165, 9.57, 14.949], [0.796, 2.865, 14.989], [-5.043, 3.708, 14.96], [-6.119, 8.119, 16.928], [-0.262, 7.3, 16.904], [-2.745, 10.64, 16.867], [3.095, 9.804, 16.875], [-3.605, 4.783, 16.912], [2.715, 6.901, 17.403], [0.203, 10.238, 17.405], [-6.487, 5.227, 17.417], [-0.65, 4.403, 17.426], [-3.143, 7.745, 17.418], [-6.049, 8.15, 19.877], [-0.212, 7.322, 19.858], [-2.726, 10.668, 19.854], [3.126, 9.821, 19.851], [-3.56, 4.822, 19.88], [2.671, 6.867, 20.364], [0.157, 10.224, 20.365], [-6.517, 5.196, 20.373], [-0.674, 4.369, 20.379], [-3.158, 7.728, 20.408]]}, "structure_relaxed_in_r2scan": {"lattice_angstrom": [[4.176, 8.351, 0.0], [-8.351, 4.176, 0.0], [-3.038, 3.614, 39.707]], "species": ["Ge", "Ge", "Ge", "Ge", "Ge", "Y", "Y", "Y", "Y", "Y", "Y", "Y", "Y", "Y", "Y", "As", "As", "As", "As", "As", "Ga", "Ga", "Ga", "Ga", "Ga", "Y", "Sb", "Sb", "Sb", "Sb", "Sb", "Ga", "Ga", "Ga", "Ga", "Ga", "As", "As", "As", "As", "As", "Ga", "Ga", "Ga", "Ga", "Ga", "Sb", "Sb", "Sb", "Sb", "Sb", "Ga", "Ga", "Ga", "Ga", "Ga", "As", "As", "As", "As", "As", "Ga", "Ga", "Ga", "Ga", "Ga", "Sb", "Sb", "Sb", "Sb", "Sb", "Ga", "Ga", "Ga", "Ga", "Ga", "As", "As", "As", "As", "As", "Ga", "Ga", "Ga", "Ga", "Ga", "Sb", "Sb", "Sb", "Sb", "Y", "Sb", "Y", "Ga", "Ga", "Ga", "Ga", "Ga", "As", "As", "As", "As", "As", "Y", "Y", "Y", "Y", "Y", "Y", "Y", "Y", "Y", "Y", "Ge", "Ge", "Ge", "Ge", "Ge", "Ge", "Ge", "Ge", "Ge", "Ge", "Y", "Y", "Y", "Y", "Y", "Y", "Y", "Y", "Y", "Y", "Ge", "Ge", "Ge", "Ge", "Ge"], "cartesian_positions_angstrom": [[-4.094, 6.342, -17.389], [1.734, 5.527, -17.418], [-0.761, 8.846, -17.406], [-7.435, 3.849, -17.385], [-1.567, 3.026, -17.332], [-3.702, 9.25, -17.0], [-4.542, 3.401, -16.986], [-7.029, 6.739, -16.931], [-1.214, 5.937, -16.922], [2.139, 8.425, -16.956], [1.767, 5.528, -14.422], [-0.771, 8.892, -14.36], [-7.39, 3.769, -14.358], [-4.08, 6.328, -14.3], [-1.548, 3.008, -14.342], [-4.396, 3.424, -14.222], [-3.751, 9.223, -14.229], [-6.977, 6.71, -14.103], [2.188, 8.485, -14.1], [-1.176, 5.903, -14.038], [-5.69, 3.629, -11.959], [-2.419, 9.567, -11.995], [-1.834, 7.029, -11.827], [-6.378, 7.25, -11.71], [2.042, 5.533, -11.587], [2.108, 8.343, -11.289], [-4.138, 6.225, -10.561], [-0.128, 2.175, -10.398], [-4.043, 2.137, -10.351], [-4.158, 10.315, -10.13], [-0.041, 6.281, -10.047], [-4.064, 4.18, -8.736], [0.12, 0.095, -8.722], [-4.212, 8.177, -8.659], [-0.092, 8.477, -8.605], [-0.088, 4.081, -8.585], [-6.188, 4.199, -7.331], [2.056, 4.124, -7.29], [2.117, 8.383, -7.344], [-2.109, 4.198, -7.202], [-2.14, 8.341, -7.236], [-2.097, 10.464, -5.919], [-6.267, 6.248, -5.902], [2.091, 6.265, -5.946], [-2.088, 2.072, -5.901], [-2.078, 6.28, -5.87], [-4.176, 2.088, -4.326], [-4.176, 6.264, -4.326], [-4.176, 10.439, -4.326], [0.0, 2.088, -4.326], [0.0, 6.264, -4.326], [-4.176, 4.176, -2.748], [-4.176, 8.351, -2.748], [0.0, 0.0, -2.748], [0.0, 4.176, -2.748], [0.0, 8.351, -2.748], [-6.264, 4.176, -1.374], [2.088, 4.176, -1.374], [2.088, 8.351, -1.374], [-2.088, 4.176, -1.374], [-2.088, 8.351, -1.374], [-2.088, 10.439, 0.0], [-6.264, 6.264, 0.0], [2.088, 6.264, 0.0], [-2.088, 2.088, 0.0], [-2.088, 6.264, 0.0], [-4.176, 2.088, 1.579], [-4.176, 6.264, 1.579], [-4.176, 10.439, 1.579], [0.0, 2.088, 1.579], [0.0, 6.264, 1.579], [-4.176, 4.176, 3.158], [-4.176, 8.351, 3.158], [0.0, 0.0, 3.158], [0.0, 4.176, 3.158], [0.0, 8.351, 3.158], [-6.264, 4.176, 4.531], [2.088, 4.176, 4.531], [2.088, 8.351, 4.531], [-2.088, 4.176, 4.531], [-2.088, 8.351, 4.531], [-2.215, 10.459, 5.85], [-6.293, 6.282, 5.928], [2.054, 6.272, 5.937], [-2.015, 2.047, 5.88], [-2.091, 6.256, 5.938], [-4.203, 10.4, 7.569], [-4.205, 6.252, 7.625], [-4.216, 2.041, 7.391], [-0.001, 6.284, 7.72], [-2.096, 3.984, 8.993], [-0.002, 2.071, 7.598], [-2.187, 8.429, 8.826], [-5.041, 8.163, 9.472], [0.826, 4.29, 9.363], [1.058, 8.488, 9.089], [-7.476, 4.119, 9.039], [-4.973, 4.074, 9.029], [-1.299, 9.113, 11.508], [-2.099, 3.312, 11.72], [-3.807, 12.503, 11.544], [1.274, 5.875, 11.756], [-4.599, 6.603, 11.729], [0.85, 2.922, 11.931], [1.669, 8.727, 11.94], [-1.614, 6.223, 12.036], [-4.218, 9.564, 11.959], [-5.019, 3.748, 11.91], [-1.297, 9.111, 14.466], [-2.142, 3.267, 14.529], [-3.798, 12.468, 14.444], [1.203, 5.763, 14.55], [-4.657, 6.623, 14.537], [1.652, 8.721, 14.949], [-1.71, 6.219, 14.982], [-4.178, 9.566, 14.946], [0.799, 2.871, 14.968], [-5.054, 3.7, 14.951], [-6.082, 8.139, 16.928], [-0.243, 7.319, 16.901], [-2.717, 10.654, 16.879], [3.106, 9.798, 16.9], [-3.57, 4.799, 16.918], [2.724, 6.906, 17.41], [0.212, 10.247, 17.415], [-6.476, 5.237, 17.416], [-0.624, 4.408, 17.432], [-3.136, 7.744, 17.432], [-6.041, 8.155, 19.867], [-0.213, 7.323, 19.849], [-2.722, 10.664, 19.831], [3.127, 9.83, 19.833], [-3.549, 4.825, 19.865], [2.687, 6.881, 20.345], [0.164, 10.228, 20.34], [-6.496, 5.207, 20.364], [-0.649, 4.388, 20.363], [-3.151, 7.73, 20.384]]}}, {"contact_face": "(010)", "contact_strains_percent": [5.6, -2.6], "area_angstrom2": 69.7, "formula": "As20Ga32Ge16Sb16Y26", "electron_barrier_eV": -0.24, "hole_barrier_eV": 0.65, "interface_energy_J_per_m2": -0.82, "k_mesh": [4, 4, 1], "largest_force_eV_per_angstrom": 0.095, "relaxation_settled": true, "thickest_mixed_layer_angstrom": 2.9, "contact_atoms": 42, "contact_atoms_over_3.6_angstrom_from_the_semiconductors": 24, "structure_from_the_learned_potential": {"lattice_angstrom": [[8.351, 0.0, 0.0], [0.0, 8.351, 0.0], [-2.127, -2.14, 38.82]], "species": ["Ge", "Ge", "Ge", "Ge", "Y", "Y", "Y", "Y", "Y", "Y", "Y", "Y", "As", "As", "As", "As", "Ga", "Ga", "Ga", "Ga", "Y", "Sb", "Sb", "Sb", "Sb", "Ga", "Ga", "Ga", "Ga", "As", "As", "As", "As", "Ga", "Ga", "Ga", "Ga", "Sb", "Sb", "Sb", "Sb", "Ga", "Ga", "Ga", "Ga", "As", "As", "As", "As", "Ga", "Ga", "Ga", "Ga", "Sb", "Sb", "Sb", "Sb", "Ga", "Ga", "Ga", "Ga", "As", "As", "As", "As", "Ga", "Ga", "Ga", "Ga", "Sb", "Sb", "Sb", "Sb", "Y", "Ga", "Ga", "Ga", "Ga", "As", "As", "As", "As", "Y", "Y", "Y", "Y", "Y", "Y", "Y", "Y", "Ge", "Ge", "Ge", "Ge", "Ge", "Ge", "Ge", "Ge", "Y", "Y", "Y", "Y", "Y", "Y", "Y", "Y", "Ge", "Ge", "Ge", "Ge"], "cartesian_positions_angstrom": [[0.03, 6.268, -16.928], [4.192, 6.27, -16.921], [0.027, 2.096, -16.931], [4.192, 2.095, -16.924], [6.338, 0.005, -16.549], [6.337, 4.181, -16.537], [2.158, 0.006, -16.51], [2.158, 4.181, -16.49], [-0.002, 2.108, -13.9], [-0.002, 6.256, -13.897], [4.165, 2.107, -13.891], [4.166, 6.257, -13.891], [6.259, 0.007, -13.779], [6.259, 4.182, -13.739], [2.085, 4.183, -13.675], [2.084, 0.009, -13.664], [6.276, 8.344, -11.318], [2.092, 1.183, -11.257], [6.269, 4.174, -11.272], [2.085, 7.175, -11.26], [2.088, 4.178, -10.869], [4.423, 6.264, -10.383], [8.105, 6.257, -10.382], [8.107, 2.095, -10.388], [4.43, 2.09, -10.386], [8.362, 8.354, -8.688], [4.177, 8.353, -8.682], [4.211, 4.176, -8.639], [8.327, 4.175, -8.634], [6.269, 8.354, -7.299], [6.267, 4.181, -7.265], [2.092, 0.006, -7.322], [2.092, 4.181, -7.282], [6.263, 6.304, -5.894], [6.264, 2.059, -5.896], [2.088, 6.299, -5.899], [2.088, 2.067, -5.899], [8.351, 6.264, -4.326], [0.0, 2.088, -4.326], [4.176, 6.264, -4.326], [4.176, 2.088, -4.326], [0.0, 0.0, -2.748], [0.0, 4.176, -2.748], [4.176, 0.0, -2.748], [4.176, 4.176, -2.748], [6.264, 8.351, -1.374], [6.264, 4.176, -1.374], [2.088, 0.0, -1.374], [2.088, 4.176, -1.374], [6.264, 6.264, 0.0], [6.264, 2.088, 0.0], [2.088, 6.264, 0.0], [2.088, 2.088, 0.0], [8.351, 6.264, 1.579], [0.0, 2.088, 1.579], [4.176, 6.264, 1.579], [4.176, 2.088, 1.579], [0.0, 0.0, 3.158], [0.0, 4.176, 3.158], [4.176, 0.0, 3.158], [4.176, 4.176, 3.158], [6.264, 8.351, 4.531], [6.264, 4.176, 4.531], [2.088, 0.0, 4.531], [2.088, 4.176, 4.531], [6.261, 6.311, 5.884], [6.252, 2.047, 5.893], [2.082, 6.265, 5.905], [2.079, 2.088, 5.911], [4.164, 2.002, 7.58], [4.177, 6.311, 7.557], [-0.01, 6.303, 7.568], [-0.01, 1.996, 7.581], [6.246, 4.155, 8.554], [0.892, 4.152, 8.998], [3.29, 4.163, 9.017], [-0.01, 8.317, 9.326], [4.17, 8.32, 9.322], [2.091, -0.044, 11.065], [6.236, 8.305, 11.049], [6.268, 4.135, 11.321], [2.059, 4.123, 11.431], [4.167, 6.134, 11.516], [8.333, 2.109, 11.518], [8.339, 6.154, 11.514], [4.172, 2.128, 11.522], [2.145, 8.307, 13.995], [6.317, 8.305, 13.985], [6.328, 4.131, 14.091], [2.146, 4.128, 14.168], [0.008, 2.026, 14.497], [0.011, 6.237, 14.496], [4.198, 2.027, 14.509], [4.195, 6.235, 14.505], [6.569, 6.229, 16.434], [6.567, 2.029, 16.434], [2.399, 6.231, 16.458], [2.4, 2.027, 16.46], [4.446, 4.13, 16.972], [4.446, 8.304, 16.954], [0.258, 4.128, 16.975], [0.271, 8.305, 16.953], [6.527, 6.217, 19.412], [6.529, 2.04, 19.413], [2.344, 6.216, 19.421], [2.344, 2.04, 19.422], [4.488, 4.127, 19.918], [4.49, 8.308, 19.916], [0.303, 4.13, 19.939], [0.305, 8.306, 19.937]]}, "structure_relaxed_in_r2scan": {"lattice_angstrom": [[8.351, 0.0, 0.0], [0.0, 8.351, 0.0], [-2.06, -2.148, 38.827]], "species": ["Ge", "Ge", "Ge", "Ge", "Y", "Y", "Y", "Y", "Y", "Y", "Y", "Y", "As", "As", "As", "As", "Ga", "Ga", "Ga", "Ga", "Y", "Sb", "Sb", "Sb", "Sb", "Ga", "Ga", "Ga", "Ga", "As", "As", "As", "As", "Ga", "Ga", "Ga", "Ga", "Sb", "Sb", "Sb", "Sb", "Ga", "Ga", "Ga", "Ga", "As", "As", "As", "As", "Ga", "Ga", "Ga", "Ga", "Sb", "Sb", "Sb", "Sb", "Ga", "Ga", "Ga", "Ga", "As", "As", "As", "As", "Ga", "Ga", "Ga", "Ga", "Sb", "Sb", "Sb", "Sb", "Y", "Ga", "Ga", "Ga", "Ga", "As", "As", "As", "As", "Y", "Y", "Y", "Y", "Y", "Y", "Y", "Y", "Ge", "Ge", "Ge", "Ge", "Ge", "Ge", "Ge", "Ge", "Y", "Y", "Y", "Y", "Y", "Y", "Y", "Y", "Ge", "Ge", "Ge", "Ge"], "cartesian_positions_angstrom": [[0.037, 6.269, -16.902], [4.211, 6.266, -16.902], [0.034, 2.092, -16.897], [4.21, 2.094, -16.904], [6.331, 0.006, -16.554], [6.337, 4.179, -16.515], [2.157, 0.007, -16.518], [2.148, 4.178, -16.498], [0.004, 2.112, -13.847], [0.007, 6.248, -13.846], [4.162, 2.114, -13.848], [4.162, 6.247, -13.851], [6.257, 0.002, -13.809], [6.261, 4.18, -13.697], [2.087, 4.18, -13.697], [2.09, 0.004, -13.705], [6.276, 8.355, -11.396], [2.092, 1.182, -11.328], [6.272, 4.179, -11.238], [2.093, 7.178, -11.329], [2.095, 4.179, -10.915], [4.43, 6.293, -10.452], [8.113, 6.289, -10.447], [8.111, 2.07, -10.446], [4.43, 2.066, -10.454], [8.343, 8.356, -8.669], [4.189, 8.356, -8.672], [4.182, 4.179, -8.68], [8.353, 4.18, -8.671], [6.265, 8.355, -7.276], [6.265, 4.179, -7.298], [2.091, 0.004, -7.313], [2.092, 4.18, -7.258], [6.264, 6.278, -5.906], [6.264, 2.081, -5.906], [2.088, 6.288, -5.907], [2.088, 2.071, -5.907], [8.351, 6.264, -4.326], [0.0, 2.088, -4.326], [4.176, 6.264, -4.326], [4.176, 2.088, -4.326], [0.0, 0.0, -2.748], [0.0, 4.176, -2.748], [4.176, 0.0, -2.748], [4.176, 4.176, -2.748], [6.264, 8.351, -1.374], [6.264, 4.176, -1.374], [2.088, 0.0, -1.374], [2.088, 4.176, -1.374], [6.264, 6.264, 0.0], [6.264, 2.088, 0.0], [2.088, 6.264, 0.0], [2.088, 2.088, 0.0], [8.351, 6.264, 1.579], [0.0, 2.088, 1.579], [4.176, 6.264, 1.579], [4.176, 2.088, 1.579], [0.0, 0.0, 3.158], [0.0, 4.176, 3.158], [4.176, 0.0, 3.158], [4.176, 4.176, 3.158], [6.264, 8.351, 4.531], [6.264, 4.176, 4.531], [2.088, 0.0, 4.531], [2.088, 4.176, 4.531], [6.257, 6.312, 5.876], [6.257, 2.048, 5.916], [2.085, 6.281, 5.906], [2.083, 2.071, 5.922], [4.167, 2.058, 7.566], [4.188, 6.301, 7.504], [-0.024, 6.298, 7.495], [-0.006, 2.059, 7.558], [6.256, 4.187, 8.72], [0.85, 4.206, 9.113], [3.296, 4.207, 9.11], [-0.005, 8.32, 9.238], [4.183, 8.321, 9.247], [2.098, -0.091, 11.144], [6.262, 8.266, 11.068], [6.253, 4.091, 11.431], [2.096, 4.061, 11.551], [4.152, 6.087, 11.586], [8.358, 2.094, 11.561], [8.367, 6.085, 11.564], [4.161, 2.089, 11.584], [2.156, 8.286, 14.044], [6.339, 8.283, 14.011], [6.343, 4.11, 14.174], [2.16, 4.111, 14.25], [0.03, 2.003, 14.534], [0.032, 6.215, 14.537], [4.223, 2.001, 14.56], [4.221, 6.216, 14.545], [6.544, 6.216, 16.482], [6.552, 2.013, 16.49], [2.386, 6.222, 16.518], [2.382, 2.008, 16.514], [4.435, 4.113, 17.022], [4.441, 8.292, 16.989], [0.247, 4.119, 17.025], [0.254, 8.286, 16.986], [6.525, 6.213, 19.44], [6.539, 2.027, 19.437], [2.354, 6.213, 19.439], [2.348, 2.026, 19.447], [4.471, 4.114, 19.931], [4.471, 8.303, 19.919], [0.293, 4.12, 19.94], [0.297, 8.296, 19.925]]}}], "notes_on_the_results": {"notes": ["in cells 1 and 2 the two interfaces together are rich in the semiconductor's anions, as the search could choose among a face's endings and add atoms; a real contact with fewer to draw on could have another barrier", "at electron barriers under 0.19 eV the Fermi level is inside r²SCAN's own conduction band, whose electrons may hold the barrier up", "in all of its cells the two crystals have mixed, so the interface isn't abrupt: the barrier there is that of the mixed layer found, and not of the contact's own crystal and face, and the interface energy includes the heat of that reaction, as far as this thin cell and short search let it go", "the search could add or remove atoms at the chemical potentials given, as if from a reservoir, and the interface energy includes what that gained; had the two crystals been their only source, with pure elements left over or the alloy's proportions shifted, the same cells would give 0.37 J/m², or less if those elements reacted in turn", "along (001) this ordered alloy is a stack of pure planes, and the search tried only three of each face's four endings, so which parent compound's layer meets the contact, and a surplus of up to a plane, may come from that limit or from only a slight preference"]}, "run_times": ["structure search with the learned potential PET-MAD, 6 runs (110 to 143 atoms): 421 to 892 s each on 16 vCPUs (AMD EPYC, Intel Xeon).", "r²SCAN relaxation in our DFT code, 2 runs (110 to 138 atoms): 106 to 439 s each on 16 vCPUs (AMD EPYC).", "r²SCAN single point in our DFT code (138 atoms): 430 s on 60 vCPUs (AMD EPYC).", "r²SCAN single point in our DFT code (110 atoms): 198 s on 16 vCPUs (AMD EPYC)."]}